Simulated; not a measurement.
{"formula": "Tl2NpI2Br4", "space_group": "C2/m", "property": "relaxed structure and formation energy", "method": {"name": "r²SCAN+U (U = 1 eV on Np)", "program": "dft", "known_error": "On 18 oxides and halides of Np and Pu in our tests, each left out of the fit of its elements' energies, it missed measured formation enthalpies by 0.04 eV per atom on average, but, partly against estimated enthalpies, it put some halides 0.05 to 0.27 too low."}, "notes": ["A learned potential took the relaxation's first steps, and DFT finished it. No distortion of lower symmetry was looked for, except any that an order of spins or orbitals brings, so the crystal may be unstable against one.", "The values with spin–orbit coupling rest on a further run, with no atom moved and the spins started along c. All the others leave it out.", "The hull is built from a list of measured and predicted phases of these elements, in the same method. Most of those were relaxed by a learned potential and then loosely by DFT, which in a few left the potential's cell as it was.", "The energies of the metals with a U, and of O₂, F₂ and Cl₂, each have a shift that is fitted to measured formation enthalpies.", "In our tests on halides, partly against estimated enthalpies, the method favoured trivalent Np too much, by up to 0.25 eV per atom, which bears on the energy above the hull.", "Our list of phases has no other structure of this formula, so none was compared.", "The moments on neptunium are the spins alone, without the orbital moment, which opposes the spin and is usually as large or larger. The real moments on neptunium, and their order, may be quite different, or they may vanish.", "Neptunium has no stable isotope, so this crystal is radioactive.", "The formation energy isn't corrected for spin–orbit coupling.", "In our tests on NpO₂ and PuO₂, the gap in r²SCAN+U was 0.9 to 1.4 eV too narrow (against the measured gaps in McCleskey et al., J. Appl. Phys. 113, 013515, 2013).", "r²SCAN+U can choose the wrong magnetic order, or give one to a crystal that really has none."], "caution": "Some of these results are doubtful; see the notes after them.", "values": {"formation_energy_eV_per_atom": -1.245, "energy_above_hull_meV_per_atom": 40, "band_gap_eV": 1.63, "gap_is_direct": false, "least_direct_gap_eV": 1.69, "density_g_per_cm3": 5.77, "volume_Å3_per_atom": 39.01, "magnetic_order": "ferromagnetic", "kind_of_order_is_decided_in_this_method": false, "net_moment_μB_per_formula_unit": 3.0, "band_gap_with_spin_orbit_eV": 1.57, "dimensions_of_bonding": 3, "is_polar": false, "nearest_neighbours_Å": {"Np–Br": 2.77, "Np–I": 3.01, "Tl–Br": 3.4}, "neighbours": {"Tl": "4 Br (2 at 3.40 and 2 at 3.42 Å) and 1 I at 3.56 Å [distorted TlBr₄I square pyramid; 2 more I at 4.00 Å]", "Np": "4 Br at 2.77 Å and 2 I at 3.01 Å [NpBr₄I₂ octahedron]", "I": "1 Np at 3.01 Å and 1 Tl at 3.56 Å", "Br": "1 Np at 2.77 Å and 2 Tl at 3.40 and 3.42 Å"}, "lowest_mixture_of_other_formulas": [{"formula": "Tl2NpBr5", "space_group": "Pnma", "share_of_atoms": 0.444, "formation_energy_eV_per_atom": -1.516, "structure_is_by_analogy": true}, {"formula": "TlI3", "space_group": "Pnma", "share_of_atoms": 0.222, "formation_energy_eV_per_atom": -0.398, "structure_is_from": "the Materials Project"}, {"formula": "NpBr3", "space_group": "P6_3/m", "share_of_atoms": 0.222, "formation_energy_eV_per_atom": -1.975, "structure_is_from": "the Materials Project"}, {"formula": "TlI", "space_group": "Cmcm", "share_of_atoms": 0.111, "formation_energy_eV_per_atom": -0.754, "structure_is_from": "the Materials Project"}], "energy_above_that_mixture_meV_per_atom": 40}, "structure": {"cell": {"a": 13.924, "b": 7.678, "c": 7.963, "beta": 124.44}, "sites": [["Tl", "4i", 0.2445, 0, 0.7884], ["Np", "2a", 0, 0, 0], ["I", "4i", 0.2525, 0, 0.3492], ["Br", "8j", 0.0504, 0.2508, 0.8108]], "relaxed_in": "r²SCAN+U (U = 1 eV on Np)", "before_relaxation": {"source": "a calculated one from the Alexandria database", "space_group": "C2/m", "cell": {"a": 14.01, "b": 7.78, "c": 8.105, "beta": 123.36}, "sites": [["Tl", "4i", 0.2461, 0, 0.7903], ["Np", "2a", 0, 0, 0], ["I", "4i", 0.2446, 0, 0.3474], ["Br", "8j", 0.0567, 0.2485, 0.8223]]}}, "notes_on_the_results": {"notes": ["Through its 1 I and 4 Br, Tl shares edges with 2 Tl and 1 Np, and corners with 3 Np. Through its 2 I and 4 Br, Np shares edges with 2 Tl, and corners with 6 Tl.", "The formation energy is relative to hcp Tl, Np's fitted energy, solid I₂ and solid Br₂.", "The magnetic order is undecided, since the lowest states are too close to rank with confidence. The spins lie 7.7 Å or more apart and hardly couple, so they would be paramagnetic at all but the lowest temperatures.", "The gap depends on the order: in r²SCAN+U and on the same k-points, another state, with opposed spins and no net moment, has a gap that is 0.07 eV wider.", "Occupations of the f shells' natural orbitals, out of 1 for each spin, with U = 1 eV on Np: Np, majority 1.00 × 3, 0.19, 0.17, 0.16, 0.00 and minority 0.10, 0.09 × 2, 0.03, 0.02 × 2, 0.00. These 5f orbitals are found without spin–orbit coupling, which would mix them, so the real states are combinations of them.", "The electrons with a U may settle in several states, and this is the lowest that a search found in this cell.", "The band gap is indirect, from a point near k = (0.18, 0.34, −0.09) to the zone-boundary point k = (0, 0, 0.5). Both edges of the gap belong to the majority spin. The least direct gap within one spin lies at the zone-boundary point k = (0.5, 0.5, 0). Here k is in the reciprocal axes of the conventional cell."]}, "run_times": {"relaxation_and_ground_state": ["The learned potential PET-OMat, first guess at the structure, which DFT may not use (9 atoms): 13 s on 4 vCPUs (Intel Xeon).", "r²SCAN+U single point, 12 runs (spin-polarised): from 28 s (9 atoms, 16 k-points, light settings) to 87 s (9 atoms, 3×3×3 k-mesh) on 4 vCPUs (Intel Xeon), summing to 11 min.", "r²SCAN+U single point, 2 runs (18 atoms, spin-polarised, light settings): 16 s (16 k-points) and 35 s (18 k-points) on 16 vCPUs.", "r²SCAN+U search for the lowest filling of the orbitals, 2 runs (9 atoms, 2×2×2 k-mesh, spin-polarised, light settings): 31 s to 2.2 min each on 4 vCPUs (Intel Xeon).", "r²SCAN+U relaxation, 4 runs (spin-polarised): from 69 s (9 atoms, 128 k-points, 2 steps) to 1.8 min (9 atoms, 3×3×3 k-mesh, 15 steps) on 16 vCPUs, summing to 5.7 min.", "r²SCAN+U single point with band energies, 3 runs (9 atoms, 128 k-points, spin-polarised): from 43 s (bands at 48 k-points) to 50 s (bands at 15 k-points) on 16 vCPUs (Intel Xeon), summing to 2.4 min.", "r²SCAN+U single point with band energies (9 atoms, 16 k-points, bands at 16 k-points, spin-polarised): 45 s on 4 vCPUs (Intel Xeon).", "r²SCAN+U+SOC single point with band energies (9 atoms, 16 k-points, bands at 16 k-points): 94 s on 16 vCPUs (Intel Xeon).", "Together these used 3.8 vCPU-hours."]}}